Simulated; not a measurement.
{"title": "Selective deposition: Mo(CO)₆ [hexacarbonylmolybdenum] on a layer of the inhibitor SiMe₂(NMe₂)₂ [bis(dimethylamino)dimethylsilane] on bare Mo(110)", "layer": {"each_molecule_binds_by": "SiMe₂(NMe₂)₂ → SiC₆H₁₇N₂* + ½ H₂", "molecules_in_the_full_cell": 3, "molecules_per_nm2": 2.0, "note": "The layer is taken as given here, whether or not it would form and last at a process's temperature."}, "notation": "A star marks what is bound to the surface, and an inhibitor's group is written as its formula in square brackets.", "series": [{"series": "Selective deposition: Mo(CO)₆ [hexacarbonylmolybdenum] on a layer of SiMe₂(NMe₂)₂ [bis(dimethylamino)dimethylsilane] on each surface", "what_changes": "the surface"}, {"series": "Selective deposition: each precursor on a layer of SiMe₂(NMe₂)₂ [bis(dimethylamino)dimethylsilane] on bare Mo(110)", "what_changes": "the precursor"}, {"series": "Selective deposition: Mo(CO)₆ [hexacarbonylmolybdenum] on a layer of each inhibitor on bare Mo(110)", "what_changes": "the inhibitor"}], "method": {"slab": "The slab was cut from the bulk crystal, with 4 atomic layers. The lowest 2 are held at the bulk's places. Its pattern was then repeated in a wider cell. Learned potentials proposed the layer's packing. For this record DFT relaxed all but the 44 held atoms of the slab's 166 (Mo₈₈Si₃C₁₈H₅₁N₆), in a periodic cell of 12.96 by 13.34 Å at 117° (1.54 nm²) that is 30 Å high. Those atoms and that height are the full layer's.", "dft": "Plane-wave PAW DFT, with a cutoff of 540 eV (around which the plane waves fade out), a 2×2 mesh of k-points shifted from Γ by 0.5 and 0.5 of a step, Gaussian smearing of 0.2 eV and a dipole correction. Each gas is one molecule in a box, at the same cutoff. Structures were converged on r²SCAN+rVV10's own forces, to 0.05 eV/Å, or at worst 0.1, unless a doubt says otherwise, by our optimiser, in which a learned potential only chooses the next point. Each energy is then a single point with a search for lower electronic states, magnetic ones included. The values in optB88-vdW and rev-vdW-DF2 are such single points on r²SCAN+rVV10's structures, and not those methods' own minima or saddles.", "search": "The structures were proposed by the potential PET-MAD (PET-MAD-S 1.6, learned from r²SCAN without spin), with D3(BJ) added. For binding, the whole precursor was dropped on the layer from up to 32 starts, and the lowest were briefly annealed with the layer. A reaction's own start counts as bound too, unless the potential's way in to it has a hump that would hinder it. A lower start behind such a hump is noted, or listed as a reaction if it binds by over 1.8 eV. Each search's energies count from the lowest, in DFT, of a few forms of the layer alone, among them any lower one that it had itself made. These reactions were searched, unless a note says otherwise: the sort that is fastest on the clean face and up to two others, at the roomiest places that the layer leaves, and the likeliest of a few sorts of attack on the inhibitor. For each, the precursor was lowered into the layer from up to 32 starts, held with its bonds half made, and annealed. The lowest structures were climbed to saddles, or scanned along those bonds. Where the top was low, the precursor was also drawn back out by stages, to look for a higher point on its way in. DFT then converged the best path's top and its products, but didn't follow the path between them. A saddle has a negative curvature in DFT along the reacting bonds, and may have soft unstable motions besides. Where none was reached, the top is a structure that springs held, without the springs' energy, which can lie above or below the true saddle. Where the way in has a top too, the values are for the one whose free energy at 500 K is estimated to be higher, and each rate takes whichever is higher by its own method and temperature. A second learned potential also annealed some of the best structures, and its structure is used where DFT found that clearly lower. A lower pose or path, or another reaction altogether, may exist.", "warnings": "The optimiser's points go through the program's interface for dynamics, which can warn of a trajectory's energy whenever the search jumps to an unrelated structure. A real change of electronic state at a given structure shows against its single point, and is then listed as a doubt.", "states": "All of these are r²SCAN+rVV10's, unless a key names another method. An atom's number is its place in the cell, and a bonded neighbour is any atom within about 1.3 times the sum of the covalent radii, which at a saddle can be a mere contact. Energies count from the surface before the step, with any arriving gas far away. The dipole is the whole cell's, and is positive where its positive end is on top. The room above a site is the mean distance to the inhibitors' nearest heavy atom from points 1.5, 3 and 4.5 Å above it, each counted up to 6 Å. Positions are those of the precursor and the atoms that hold it, with the vacuum along +z.", "rates": "Rates are by transition-state theory, from each named method's energies on r²SCAN+rVV10's structures, with a value for each temperature. The spread is the range of the methods' logarithms. rev-vdW-DF2 and optB88-vdW are close kin, so their agreement shows little. Gases are ideal, with their translation, rigid rotation, symmetry number and spin. Estimated vibrations come from a rule of ours, which turns a gas's rigid motions into soft vibrations and is fitted to calculated ones, so their prefactors are only typical ones. On 919 calculated states, most of them outside that fit, it misses the free energy's thermal part by 12% on average (about 13-fold in a rate at 280 °C), and by far more with bulky ligands, so it's shifted to match a like calculated state where there is one. For a bulky precursor that is bonded or reacting on an insulator's layer, that shift instead comes from fits of ours to how tightly its structure is held, made on about 4,000 calculated states. With each face left out in turn, they miss those states' thermal part by 5% on average (about threefold in a rate at 250 °C). They're less sure in the most crowded states, and at a top that is no saddle. On a conductor's layer the same fits are used, and are less sure, since they were made on insulators. They're corrected there by half of their mean miss on the clean face, for that precursor or else for others. Every site is taken to cover 0.2 nm², to match the calculated one, to ignore its neighbours and to trap each molecule that strikes it while it's empty. Desorption follows from that by detailed balance. “At once” marks a constant over kT/h, about 10¹³ s⁻¹, where this theory fails and no spread is given. A reaction's rate is how fast an unreacted site is converted for good, if that were its only reaction. A product can fall back until its by-product leaves, or until a further step uses it up, which is assumed to take a second. Only the time that a site spends unreacted is counted, so a rate can exceed that step's. The rate includes the wait for a molecule, so it can't exceed the collisions, and methods that all reach that limit may still differ on the barrier. Tunnelling, other conformers and a weakly bound molecule's free gliding are left out, so the spread isn't the whole error. These are single steps on an ideal face, and not rates of growth."}, "known_errors": ["This method's transition states missed our check against measurements: r²SCAN+rVV10 put 18 of 19, mostly of small molecules on silicon and metals, lower against the gas than experiments do, and was off by 0.38 eV on average (76% of their mean size, or 3.7 decades in a rate at 250 °C), and rev-vdW-DF2 by 0.30 eV (59%). A second check judged r²SCAN+rVV10's mean errors by pass marks that we fixed beforehand. Its measurements are mostly of small molecules, and its desorptions mostly of weakly bound ones, near 200 K. The 55 free-energy barriers to desorption from metals were 22% off, mostly too high, which passes, but is no better than guessing one value for all (rev-vdW-DF2 was 30% off, mostly too low, and misses). Without Au and Ag r²SCAN+rVV10's error is 32%, which would miss. The 31 on bare oxides and graphite were 18% off, which passes (rev-vdW-DF2 was 29% off, and misses). The 20 prefactors of desorption were 1.5 decades off, mostly too high, which only just passes, but is no better than guessing one value for all. The 16 free-energy barriers to a first reaction on metals were 26% off, mostly too low, which misses (rev-vdW-DF2 was 26% off, mostly too low, and misses). The 14 free-energy barriers to a layer's decomposition on metals were 51% off, mostly too high, which misses, and is no better than guessing one value for all (rev-vdW-DF2 was 50% off, and misses). The worst was four times too high, in a perfect layer that left its fragments no free site, and 3 more layers gave no value. The 10 chances that a precursor reacts at a collision were 4.2 decades off, too high in 8, which misses, and is no better than guessing one value for all (rev-vdW-DF2 was 4.0 decades off, too high in 8, and misses). About half of those references are our estimates from the dose that saturates a face, whereas the calculation is for its best site. The 12 chances that H₂ or CH₄ reacts at a collision with a metal were 1.6 decades off, too high in 12, which passes (rev-vdW-DF2 was 1.0 decades off, too high in 10, and passes). The 43 full layers' densities were 27% off, which misses. On metals the outcome was right for 42 of 43 molecules that react on heating, and 18 of 27 that leave whole, which misses. Another 5 of its slowest cases hadn't ended. No rate was checked for a precursor of Mo, Ru or Hf, on a native oxide, or for any precursor on a layer.", "The layer is one packing in a small periodic cell, on an ideal slab, and a missing molecule repeats in every cell. A real layer has a range of gaps, and boundaries and dirt, and can spread aside to make room. A co-reactant can also change it, as by hydrolysing a silane's remaining ligands. So these numbers don't say whether a real film grows. No barrier in a layer has been checked against a measurement.", "Forty cases on layers were searched again, from another seed and with twice the effort. In r²SCAN+rVV10, 76 bound states moved by 0.06 eV on average (5% of the binding), and three were lower by 0.2 to 0.9 eV. 126 reactions' tops moved by 0.15 eV (13% of their mean distance from the gas's level): 12 were lower by 0.2 to 1.3 eV, and 14 higher by 0.2 to 1.0. So the fastest rate at 250 °C moved over a hundredfold on 17 of 75 faces. Both searches share their potentials and their rules for sites, and can miss the same path.", "Outside the rates, energies are electronic ones, extrapolated to no smearing, with no zero-point, thermal or entropy terms and no spin–orbit coupling. They hold for this slab and coverage, and the slab's size wasn't varied for this case.", "These are calculated steps on ideal slabs, and no forecast of whether or where a film grows, even where the methods agree. A rule that we built on such steps called 22 of 50 published cases of selective deposition rightly (44%), where always saying “no selectivity” gets 25."], "on_the_full_layer": {"the_layer_alone": {"room_above_the_roomiest_site_Å": 2.1, "work_function_eV": 2.4, "dipole_e_Å": 2.09}, "binding": {"value": {"quantity": "adsorption energy of the whole precursor, which is negative where it binds", "eV": {"r²SCAN+rVV10": -0.51, "optB88-vdW": -0.66, "rev-vdW-DF2": -0.44}, "agreement": "The slab's 3 methods with dispersion agree on the sign, and span 0.22 eV, or 43% of r²SCAN+rVV10's value."}, "held_by": "no bond or hydrogen bond, going by distances", "shortest_distances_Å": {"its O to an inhibitor's H": 2.56}, "height_of_its_Mo_above_the_undisturbed_layer's_highest_heavy_atom_Å": 2.1, "bader_charge_of_the_bound_molecule_e": -0.2}, "reactions": [{"sort": "scission of its Mo–CO bond", "equation": "Mo(CO)₆ → Mo(CO)₅* + CO*"}, {"sort": "an attack at a lone pair of the inhibitor's N", "equation": "[C₆H₁₇N₂Si]* + Mo(CO)₆ → [C₆H₁₇N₂Si]Mo(CO)₅* + CO", "outcome": "DFT converged a saddle. On the way in between the inhibitors, the potential found no hump that lay above both its own top of the reaction and a level 1.1 eV under the gas.", "doubts": ["Some of these results are doubtful; see the notes after them."], "values": [{"quantity": "energy of the saddle, from the layer and the gas apart", "eV": {"r²SCAN+rVV10": 1.56, "optB88-vdW": 1.42, "rev-vdW-DF2": 1.68}, "agreement": "The slab's 3 methods with dispersion agree on the sign, and span 0.26 eV, or 17% of r²SCAN+rVV10's value."}, {"quantity": "barrier, from the bound precursor to the saddle", "eV": {"r²SCAN+rVV10": 2.08, "optB88-vdW": 2.08, "rev-vdW-DF2": 2.11}, "agreement": "The slab's 3 methods with dispersion span 0.03 eV, or 1% of r²SCAN+rVV10's value."}, {"quantity": "reaction energy with all the products on the surface, from the layer and the gas apart", "eV": {"r²SCAN+rVV10": 0.23, "optB88-vdW": 0.06, "rev-vdW-DF2": 0.33}, "agreement": "The slab's 3 methods with dispersion agree on the sign, and span 0.27 eV, or 117% of r²SCAN+rVV10's value."}, {"quantity": "reaction energy with its last product in the gas, from the layer and the gas apart", "eV": {"r²SCAN+rVV10": 0.38, "optB88-vdW": 0.29, "rev-vdW-DF2": 0.49}, "agreement": "The slab's 3 methods with dispersion agree on the sign, and span 0.20 eV, or 53% of r²SCAN+rVV10's value."}], "states": [{"state": "the reaction's top", "energy_eV": 1.56, "lengths_Å": {"Mo167–N159": 2.47, "Mo167–C168": 2.58}, "height_of_its_Mo_above_the_undisturbed_layer's_highest_heavy_atom_Å": 1.6, "bonded_neighbours_Å": {"N159": "C160 1.48, C158 1.49, Si141 1.82, Mo167 2.47", "Mo167": "C170 1.92, C178 1.96, C172 2.03, C174 2.05, C168 2.58, C176 2.60, N159 2.47", "C168": "O169 1.14, Mo167 2.58"}, "bader_charges_e": {"N159": -1.44, "Mo167": 1.46, "C168": 1.07}, "work_function_eV": 3.71, "dipole_e_Å": 0.97}, {"state": "the products on the surface", "energy_eV": 0.23, "lengths_Å": {"Mo167–N159": 2.44, "Mo167–C168": 6.27}, "height_of_its_Mo_above_the_undisturbed_layer's_highest_heavy_atom_Å": 1.7, "bonded_neighbours_Å": {"N159": "C160 1.47, C158 1.49, Si141 1.82, Mo167 2.44", "Mo167": "C178 1.97, C172 2.04, C170 2.04, C174 2.04, C176 2.04, N159 2.44", "C168": "O169 1.13"}, "bader_charges_e": {"N159": -1.43, "Mo167": 1.45, "C168": 1.19}, "work_function_eV": 3.79, "dipole_e_Å": 0.91}, {"state": "the surface without what leaves", "energy_eV": 0.38, "lengths_Å": {"Mo167–N159": 2.44}, "height_of_its_Mo_above_the_undisturbed_layer's_highest_heavy_atom_Å": 1.7, "bonded_neighbours_Å": {"N159": "C160 1.47, C158 1.49, Si141 1.82, Mo167 2.44", "Mo167": "C178 1.97, C174 2.04, C170 2.04, C172 2.04, C176 2.05, N159 2.44"}, "bader_charges_e": {"N159": -1.44, "Mo167": 1.45}, "work_function_eV": 3.78, "dipole_e_Å": 0.92}], "notes_on_the_results": {"doubts": ["Its saddle wasn't followed down to the reactants and the products.", "Bonds that the equation doesn't show have changed in the reaction's top (Mo167–C176 parted), and its energy includes that."]}}], "rates": {"celsius": [150, 250, 350], "gas_pressure_Pa": 10, "log10_collisions_with_a_site_per_second": [4.2, 4.2, 4.1], "the_whole_molecule": {"vibrations": "estimated", "entropy_of_adsorption_J_per_mol_K_at_250_C_and_1_bar": -162, "desorption": {"log10_prefactor_per_second_at_250_C": 16.4, "arrhenius_activation_energy_eV_at_250_C": {"r²SCAN+rVV10": 0.4, "optB88-vdW": 0.55}, "log10_rate_constant_per_second": {"r²SCAN+rVV10": [11.6, 12.6, "at once"], "rev-vdW-DF2": [12.5, "at once", "at once"], "optB88-vdW": [9.9, 11.1, 12.0], "spread": [2.6, null, null]}}, "log10_share_of_sites_taken_if_it_did_not_react": {"r²SCAN+rVV10": [-7.4, -8.4, -9.0], "rev-vdW-DF2": [-8.3, -9.1, -9.7], "optB88-vdW": [-5.7, -7.0, -7.9], "spread": [2.6, 2.1, 1.8]}}, "reactions": [{"equation": "Mo(CO)₆ → Mo(CO)₅* + CO*"}, {"equation": "[C₆H₁₇N₂Si]* + Mo(CO)₆ → [C₆H₁₇N₂Si]Mo(CO)₅* + CO, where the inhibitor's group is in square brackets", "vibrations": "estimated", "over_its_transition_state_from_the_bound_molecule": {"log10_prefactor_per_second_at_250_C": 11.4, "log10_rate_constant_per_second": {"r²SCAN+rVV10": [-12.2, -7.7, -4.6], "rev-vdW-DF2": [-12.6, -8.0, -4.9], "optB88-vdW": [-12.3, -7.7, -4.7], "spread": [0.4, 0.3, 0.3]}}, "log10_rate_per_site_per_second_if_it_were_the_only_reaction": {"r²SCAN+rVV10": [-19.6, -16.1, -13.7], "rev-vdW-DF2": [-20.9, -17.2, -14.6], "optB88-vdW": [-17.9, -14.7, -12.5], "spread": [3.0, 2.5, 2.1]}}]}}, "on_the_layer_with_one_molecule_missing": {"the_layer_alone": {"room_above_the_roomiest_site_Å": 4.3, "work_function_eV": 2.73, "dipole_e_Å": 1.81}, "binding": {"value": {"quantity": "adsorption energy of the whole precursor, which is negative where it binds", "eV": {"r²SCAN+rVV10": -0.63, "optB88-vdW": -0.75, "rev-vdW-DF2": -0.51}, "agreement": "The slab's 3 methods with dispersion agree on the sign, and span 0.24 eV, or 38% of r²SCAN+rVV10's value."}, "held_by": "bonding of its O to the face's Mo", "shortest_distances_Å": {"its O to the face's Mo": 2.24}, "height_of_its_Mo_above_the_undisturbed_layer's_highest_heavy_atom_Å": 0.6, "bader_charge_of_the_bound_molecule_e": -0.35}, "reactions": [{"sort": "scission of its Mo–CO bond", "equation": "Mo(CO)₆ → Mo(CO)₅* + CO*", "outcome": "Its products didn't keep their bonds as DFT relaxed them."}], "not_searched": ["No further reaction was searched, since in the learned potential the precursor reacts freely with the face itself."], "rates": {"celsius": [150, 250, 350], "gas_pressure_Pa": 10, "log10_collisions_with_a_site_per_second": [4.2, 4.2, 4.1], "the_whole_molecule": {"vibrations": "estimated", "entropy_of_adsorption_J_per_mol_K_at_250_C_and_1_bar": -172, "desorption": {"log10_prefactor_per_second_at_250_C": 16.9, "arrhenius_activation_energy_eV_at_250_C": {"r²SCAN+rVV10": 0.6, "rev-vdW-DF2": 0.48, "optB88-vdW": 0.72}, "log10_rate_constant_per_second": {"r²SCAN+rVV10": [9.7, 11.1, 12.0], "rev-vdW-DF2": [11.2, 12.3, 13.0], "optB88-vdW": [8.2, 9.9, 11.0], "spread": [3.0, 2.4, 2.0]}}, "log10_share_of_sites_taken_if_it_did_not_react": {"r²SCAN+rVV10": [-5.5, -7.0, -7.9], "rev-vdW-DF2": [-7.0, -8.2, -8.9], "optB88-vdW": [-4.1, -5.8, -6.9], "spread": [2.9, 2.4, 2.0]}}}, "notes_on_the_results": {"doubts": ["No reaction with lasting products was found, which doesn't show that there is none."]}}, "run_times": ["annealing of the layer with the learned potential PET-MAD and D3(BJ), 2 runs (140 to 166 atoms): 436 to 568 s each on 16 vCPUs (AMD EPYC).", "search for the precursor's poses on the layer with the learned potential PET-MAD and D3(BJ), 2 runs (153 to 179 atoms): 582 to 1,217 s each on 16 vCPUs (AMD EPYC).", "search for the precursor's reaction in the layer with the learned potential PET-MAD and D3(BJ), 3 runs (153 to 179 atoms): 1,855 to 4,424 s each on 16 vCPUs (AMD EPYC).", "r²SCAN+rVV10 relaxation of a molecule in the DFT code, with the learned potential PET-MAD choosing the steps, 2 runs (2 to 13 atoms): 14 to 85 s each on 8 vCPUs (AMD EPYC).", "r²SCAN+rVV10 single point of a molecule in the DFT code, with a search for lower electronic states, 2 runs (2 to 13 atoms): 18 to 46 s each on 8 vCPUs (AMD EPYC).", "r²SCAN+rVV10 relaxation, with the learned potential PET-MAD choosing the steps, 10 runs (140 to 179 atoms): 90 to 3,412 s each on 16 vCPUs (AMD EPYC, Intel Xeon).", "anneals by molecular dynamics, and relaxations with a learned potential, and not DFT, 4 runs (153 to 179 atoms): 137 to 182 s each on one shared H100.", "r²SCAN+rVV10 single point, with a search for lower electronic states, 10 runs (140 to 179 atoms): 1,146 to 5,978 s each on 16 vCPUs (AMD EPYC, Intel Xeon).", "r²SCAN+rVV10 search for a saddle in the DFT code, with the learned potential PET-MAD choosing the steps, 2 runs (179 atoms): 1,653 to 4,125 s each on 16 vCPUs (AMD EPYC, Intel Xeon).", "r²SCAN+rVV10 held relaxation, with the learned potential PET-MAD choosing the steps (179 atoms): 730 s on 16 vCPUs (Intel Xeon).", "rev-vdW-DF2 single point, with a search for lower electronic states, 10 runs (140 to 179 atoms): 686 to 1,811 s each on 16 vCPUs (AMD EPYC, Intel Xeon).", "optB88-vdW single point, with a search for lower electronic states, 10 runs (140 to 179 atoms): 552 to 1,560 s each on 16 vCPUs (AMD EPYC, Intel Xeon).", "rev-vdW-DF2 single point of a molecule in the DFT code, with a search for lower electronic states, 2 runs (2 to 13 atoms): 12 to 25 s each on 8 vCPUs (AMD EPYC).", "optB88-vdW single point of a molecule in the DFT code, with a search for lower electronic states, 2 runs (2 to 13 atoms): 10 to 25 s each on 8 vCPUs (AMD EPYC)."]}